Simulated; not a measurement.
{"formula": "Ba8PdSn2", "space_group": "C2/m", "property": "Bader charges", "method": {"name": "r²SCAN, with Bader's analysis of the density", "program": "our DFT code", "known_error": "In our tests on over 100 crystals, our DFT code's and VASP's mean charges of an element differed by 0.01 e in the median, and by about 0.3 e at most, in perchlorates, where our DFT code's match a calculation with all the electrons."}, "notes": ["Sites are numbered by element in the order of the structure's list, and are given only where an element's atoms differ by 0.05 e or more.", "A range is over the atoms of one site, which the magnetic order or its distortion makes unlike.", "A Bader charge is not an oxidation state: in a salt it's usually smaller, and in an alloy it also counts how the atoms share the space.", "Our own script averages the atoms' charges, and gives any maximum of the density on a bond between two like atoms of a non-metal or metalloid to those atoms.", "Electrons between the atoms, as in an electride, count as an atom's unless the density has a maximum there.", "The values leave out spin–orbit coupling.", "The remaining notes are on the crystal's structure and ground state.", "r²SCAN can give a metal moments that are too large, or that the real one lacks, and can choose the wrong order."], "caution": "The crystal's structure or ground state is in some doubt; see the notes after the results.", "structure": {"cell": {"a": 21.775, "b": 5.743, "c": 8.02, "beta": 103.55}, "sites": [["Ba", "4i", 0.0907, 0, 0.4267], ["Ba", "4i", 0.154, 0, 0.9581], ["Ba", "4i", 0.2864, 0, 0.6969], ["Ba", "4i", 0.4681, 0, 0.1946], ["Pd", "2a", 0, 0, 0], ["Sn", "4i", 0.3105, 0, 0.2753]], "relaxed_in": "r²SCAN", "starting_structure": "a calculated one from the Alexandria database"}, "values": {"mean_charges_e": {"Ba": 0.82, "Pd": -2.19, "Sn": -2.2}, "charges_of_unlike_sites_e": {"Ba1": 0.71, "Ba2": 0.98, "Ba3": 0.87, "Ba4": {"from": 0.7, "to": 0.78}}, "mean_basin_volumes_Å3": {"Ba": 39.1, "Pd": 52.8, "Sn": 61.0}}, "ground_state": {"method": "r²SCAN", "program": "our DFT code", "energy_above_hull_meV_per_atom": 76, "magnetic_order": "ferromagnetic"}, "notes_on_the_results": {"notes": ["The remaining notes are on the crystal's structure and ground state.", "In its magnetic order, a distortion shifts atoms by up to 0.02 Å, which is averaged out in the structure that is given."]}, "run_times": {"this_property": ["Our DFT code, r²SCAN single point with Bader charges, 2 runs (11 atoms, 200 k-points, spin-polarised): 10 to 31 min each on 16 vCPUs (Intel Xeon)."]}}